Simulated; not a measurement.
{"formula": "Fe3Al2Si3O12", "space_group": "Cc", "property": "electric field gradients and quadrupole couplings", "method": {"name": "r²SCAN+U (U = 2.5 eV on Fe)", "program": "dft", "known_error": "In our tests on 74 crystals, none a known magnet or with a U, 83 quadrupole couplings lay typically 10% from the measured ones, but small ones can be far off, and in four salts with nearly degenerate d orbitals Fe's Mössbauer splittings were mostly 1.6 to 3 times too large."}, "notes": ["The gradients are for atoms at rest. Vzz is the tensor's principal value of largest size. A coupling is the size of eQVzz/h, for the isotope's tabulated quadrupole moment Q (Stone, IAEA, INDC(NDS)-0833, 2021). A site's number counts its element's sites in the structure's order.", "The gradients are those of the magnetic state, whose order, uneven filling of the orbitals or slight distortion can give a site a gradient or an asymmetry that the structure's symmetry forbids. Where it makes a site's atoms differ, the largest is given. An NQR line leaves out the hyperfine field of that order, which would split it.", "The remaining notes are on the crystal's structure and ground state.", "The measured crystal that matches it was made under high pressure, and may be only metastable at normal pressure.", "In our tests on oxides, the gap in r²SCAN with a U missed measured ones by 0.5 eV on average, and was about as often too wide as too narrow.", "r²SCAN+U can choose the wrong magnetic order, or give one to a crystal that really has none.", "With a U, an order of the d orbitals can distort a crystal far more than it really does."], "caution": "The crystal's structure or ground state is in some doubt; see the notes after the results.", "structure": {"cell": {"a": 16.314, "b": 11.537, "c": 11.535, "beta": 134.99}, "sites": [["Fe", "4a", 0, 0.0018, 0], ["Fe", "4a", 0.0002, 0.4979, 0.2502], ["Fe", "4a", 0.123, 0.2524, 0.2493], ["Fe", "4a", 0.2464, 0.375, 0.6198], ["Fe", "4a", 0.2509, 0.1249, 0.125], ["Fe", "4a", 0.3731, 0.2479, 0.9995], ["Al", "4a", 0.2479, 0.0009, 0.373], ["Al", "4a", 0.2488, 0.4985, 0.8726], ["Al", "4a", 0.4965, 0.2512, 0.8723], ["Al", "4a", 0.499, 0.2497, 0.3744], ["Si", "4a", 0.123, 0.2495, 0.7472], ["Si", "4a", 0.2474, 0.125, 0.6235], ["Si", "4a", 0.2483, 0.375, 0.1239], ["Si", "4a", 0.373, 0.2504, 0.4973], ["Si", "4a", 0.4971, 0.0003, 0.9971], ["Si", "4a", 0.4969, 0.4997, 0.2469], ["O", "4a", 0.0324, 0.1994, 0.5598], ["O", "4a", 0.0327, 0.2982, 0.7548], ["O", "4a", 0.0447, 0.4024, 0.453], ["O", "4a", 0.0464, 0.0972, 0.8874], ["O", "4a", 0.0947, 0.0486, 0.2544], ["O", "4a", 0.0952, 0.4531, 0.1863], ["O", "4a", 0.1502, 0.2163, 0.4777], ["O", "4a", 0.1505, 0.2855, 0.076], ["O", "4a", 0.1983, 0.0338, 0.6712], ["O", "4a", 0.2003, 0.4657, 0.9779], ["O", "4a", 0.2125, 0.3471, 0.7864], ["O", "4a", 0.2144, 0.1526, 0.8874], ["O", "4a", 0.2813, 0.3477, 0.4532], ["O", "4a", 0.2829, 0.1527, 0.3581], ["O", "4a", 0.296, 0.0347, 0.5741], ["O", "4a", 0.2984, 0.4656, 0.2707], ["O", "4a", 0.3449, 0.2151, 0.7704], ["O", "4a", 0.3453, 0.2831, 0.173], ["O", "4a", 0.4001, 0.0489, 0.9914], ["O", "4a", 0.4002, 0.4488, 0.0601], ["O", "4a", 0.4467, 0.4026, 0.7862], ["O", "4a", 0.4489, 0.0975, 0.3583], ["O", "4a", 0.4637, 0.2025, 0.686], ["O", "4a", 0.4643, 0.2995, 0.4918]], "relaxed_in": "r²SCAN+U (U = 2.5 eV on Fe)", "starting_structure": "a measured one from the Crystallography Open Database"}, "values": {"sites": {"Fe1": {"Vzz_1e21_V_per_m2": 19.2, "asymmetry": 0.65}, "Fe2": {"Vzz_1e21_V_per_m2": 18.5, "asymmetry": 0.78}, "Fe3": {"Vzz_1e21_V_per_m2": 18.7, "asymmetry": 0.73}, "Fe4": {"Vzz_1e21_V_per_m2": 18.9, "asymmetry": 0.67}, "Fe5": {"Vzz_1e21_V_per_m2": 18.8, "asymmetry": 0.74}, "Fe6": {"Vzz_1e21_V_per_m2": 19.1, "asymmetry": 0.66}, "Al1": {"Vzz_1e21_V_per_m2": 0.43, "asymmetry": 0.02, "Vzz_axis": "at 53° to its shortest bond (to O)", "isotope": "27Al", "quadrupole_coupling_size_MHz": 1.52, "highest_NQR_line_MHz": 0.457}, "Al2": {"Vzz_1e21_V_per_m2": 0.44, "asymmetry": 0.04, "Vzz_axis": "at 54° to its shortest bond (to O)", "isotope": "27Al", "quadrupole_coupling_size_MHz": 1.55, "highest_NQR_line_MHz": 0.463}, "Al3": {"Vzz_1e21_V_per_m2": 0.43, "asymmetry": 0.03, "Vzz_axis": "at 54° to its shortest bond (to O)", "isotope": "27Al", "quadrupole_coupling_size_MHz": 1.54, "highest_NQR_line_MHz": 0.462}, "Al4": {"Vzz_1e21_V_per_m2": 0.43, "asymmetry": 0.03, "Vzz_axis": "at 54° to its shortest bond (to O)", "isotope": "27Al", "quadrupole_coupling_size_MHz": 1.53, "highest_NQR_line_MHz": 0.458}, "Si1": {"Vzz_1e21_V_per_m2": -1.64, "asymmetry": 0.04}, "Si2": {"Vzz_1e21_V_per_m2": -1.69, "asymmetry": 0.02}, "Si3": {"Vzz_1e21_V_per_m2": -1.69, "asymmetry": 0.02}, "Si4": {"Vzz_1e21_V_per_m2": -1.75, "asymmetry": 0.04}, "Si5": {"Vzz_1e21_V_per_m2": -1.79, "asymmetry": 0.0}, "Si6": {"Vzz_1e21_V_per_m2": -1.59, "asymmetry": 0.0}, "O1": {"Vzz_1e21_V_per_m2": 5.28, "asymmetry": 0.23, "isotope": "17O", "quadrupole_coupling_size_MHz": 3.27, "highest_NQR_line_MHz": 0.971}, "O2": {"Vzz_1e21_V_per_m2": 5.07, "asymmetry": 0.15, "isotope": "17O", "quadrupole_coupling_size_MHz": 3.14, "highest_NQR_line_MHz": 0.937}, "O3": {"Vzz_1e21_V_per_m2": 5.05, "asymmetry": 0.21, "isotope": "17O", "quadrupole_coupling_size_MHz": 3.13, "highest_NQR_line_MHz": 0.93}, "O4": {"Vzz_1e21_V_per_m2": 5.07, "asymmetry": 0.15, "isotope": "17O", "quadrupole_coupling_size_MHz": 3.14, "highest_NQR_line_MHz": 0.937}, "O5": {"Vzz_1e21_V_per_m2": 5.11, "asymmetry": 0.14, "isotope": "17O", "quadrupole_coupling_size_MHz": 3.16, "highest_NQR_line_MHz": 0.945}, "O6": {"Vzz_1e21_V_per_m2": 5.09, "asymmetry": 0.2, "isotope": "17O", "quadrupole_coupling_size_MHz": 3.15, "highest_NQR_line_MHz": 0.938}, "O7": {"Vzz_1e21_V_per_m2": 5.03, "asymmetry": 0.21, "isotope": "17O", "quadrupole_coupling_size_MHz": 3.12, "highest_NQR_line_MHz": 0.927}, "O8": {"Vzz_1e21_V_per_m2": 5.21, "asymmetry": 0.25, "isotope": "17O", "quadrupole_coupling_size_MHz": 3.23, "highest_NQR_line_MHz": 0.956}, "O9": {"Vzz_1e21_V_per_m2": 5.26, "asymmetry": 0.24, "isotope": "17O", "quadrupole_coupling_size_MHz": 3.26, "highest_NQR_line_MHz": 0.967}, "O10": {"Vzz_1e21_V_per_m2": 5.08, "asymmetry": 0.21, "isotope": "17O", "quadrupole_coupling_size_MHz": 3.15, "highest_NQR_line_MHz": 0.936}, "O11": {"Vzz_1e21_V_per_m2": 5.27, "asymmetry": 0.25, "isotope": "17O", "quadrupole_coupling_size_MHz": 3.26, "highest_NQR_line_MHz": 0.966}, "O12": {"Vzz_1e21_V_per_m2": 5.07, "asymmetry": 0.18, "isotope": "17O", "quadrupole_coupling_size_MHz": 3.14, "highest_NQR_line_MHz": 0.935}, "O13": {"Vzz_1e21_V_per_m2": 5.08, "asymmetry": 0.2, "isotope": "17O", "quadrupole_coupling_size_MHz": 3.14, "highest_NQR_line_MHz": 0.935}, "O14": {"Vzz_1e21_V_per_m2": 5.25, "asymmetry": 0.23, "isotope": "17O", "quadrupole_coupling_size_MHz": 3.25, "highest_NQR_line_MHz": 0.964}, "O15": {"Vzz_1e21_V_per_m2": 5.05, "asymmetry": 0.16, "isotope": "17O", "quadrupole_coupling_size_MHz": 3.12, "highest_NQR_line_MHz": 0.932}, "O16": {"Vzz_1e21_V_per_m2": 5.24, "asymmetry": 0.23, "isotope": "17O", "quadrupole_coupling_size_MHz": 3.25, "highest_NQR_line_MHz": 0.964}, "O17": {"Vzz_1e21_V_per_m2": 5.3, "asymmetry": 0.23, "isotope": "17O", "quadrupole_coupling_size_MHz": 3.28, "highest_NQR_line_MHz": 0.974}, "O18": {"Vzz_1e21_V_per_m2": 5.1, "asymmetry": 0.18, "isotope": "17O", "quadrupole_coupling_size_MHz": 3.16, "highest_NQR_line_MHz": 0.942}, "O19": {"Vzz_1e21_V_per_m2": 5.2, "asymmetry": 0.25, "isotope": "17O", "quadrupole_coupling_size_MHz": 3.22, "highest_NQR_line_MHz": 0.954}, "O20": {"Vzz_1e21_V_per_m2": 5.24, "asymmetry": 0.24, "isotope": "17O", "quadrupole_coupling_size_MHz": 3.24, "highest_NQR_line_MHz": 0.961}, "O21": {"Vzz_1e21_V_per_m2": 5.29, "asymmetry": 0.24, "isotope": "17O", "quadrupole_coupling_size_MHz": 3.27, "highest_NQR_line_MHz": 0.971}, "O22": {"Vzz_1e21_V_per_m2": 5.24, "asymmetry": 0.24, "isotope": "17O", "quadrupole_coupling_size_MHz": 3.24, "highest_NQR_line_MHz": 0.962}, "O23": {"Vzz_1e21_V_per_m2": 5.05, "asymmetry": 0.21, "isotope": "17O", "quadrupole_coupling_size_MHz": 3.13, "highest_NQR_line_MHz": 0.931}, "O24": {"Vzz_1e21_V_per_m2": 5.23, "asymmetry": 0.23, "isotope": "17O", "quadrupole_coupling_size_MHz": 3.24, "highest_NQR_line_MHz": 0.96}}}, "ground_state": {"method": "r²SCAN+U", "program": "dft", "energy_above_hull_meV_per_atom": 0, "magnetic_order": "ferrimagnetic", "kind_of_order_is_decided_in_this_method": false}, "notes_on_the_results": {"notes": ["By Löwdin's projections, Al2's p orbital along the axis of Vzz holds 0.45 electrons, and the two across it 0.44 each on average; Al3's p orbital along the axis of Vzz holds 0.45 electrons, and the two across it 0.44 each on average; Al4's p orbital along the axis of Vzz holds 0.45 electrons, and the two across it 0.44 each on average. These counts move charge from anions to cations, so they compare only between sites with like neighbours, and to about 0.03 electron. In our tests an imbalance of under 0.2 electron followed the gradient poorly.", "The remaining notes are on the crystal's structure and ground state.", "The crystal's structure is within 0.1 Å of space group Ia-3d.", "The crystal's relaxation began in space group Ia-3d with 80 atoms in the primitive cell, and didn't keep that symmetry.", "The magnetic order is undecided, since the lowest states are too close to rank with confidence. Its opposed Fe moments are equal, as in an antiferromagnet, and it counts as ferrimagnetic only because no symmetry relates their sites.", "The electrons with a U may settle in several states, and this is the lowest that a search found in this cell."]}, "run_times": {"this_property": ["r²SCAN+U single point with electric field gradients (80 atoms, 60 k-points, spin-polarised): 5.5 min on 16 vCPUs (AMD EPYC).", "r²SCAN+U single point (80 atoms, 60 k-points, spin-polarised): 10 min on 16 vCPUs (AMD EPYC).", "Together these used 4.2 vCPU-hours."]}}